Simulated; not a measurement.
{"formula": "Na3Ce2CrS6", "space_group": "C2/m", "property": "magnetic ground state among collinear orders", "method": {"name": "r²SCAN", "program": "dft", "known_error": "On compounds of Ce, Yb and the actinides in our tests, it told rightly whether a magnet has a net moment or is an antiferromagnet in 29 of 41, and gave moments to 30 of 43 that have no magnetic order. Its competing phases and elements may have used any of our builds. Put on one zero, their energies agreed within 0.13 meV per atom in nine of ten, but about one magnetic run in fifty ended in another state."}, "notes": ["The moments are spins alone, and a site's is that within a sphere whose radius is about 0.4 of its atom's shortest bond.", "A label such as S1 counts that element's sites, in the structure's order.", "The polarisation is averaged over about 0.1 eV.", "r²SCAN leaves the 4f electron of trivalent Ce at the Fermi level, which can make an insulator a metal. A partly filled 4f shell has several states in r²SCAN, and a calculation can end in one that is up to 0.1 eV per atom above the lowest.", "Without a U, r²SCAN can turn an insulating sulfide or selenide with moments into a metal, as r²SCAN did GaV₄S₈ in our tests, though most such metals had no gap in HSE06 either.", "r²SCAN can give a metal moments that are too large, or that the real one lacks, and can choose the wrong order.", "The moment on Ce is the spin alone, without the orbital moment, which opposes the spin and is usually larger."], "caution": "Some of these results are doubtful; see the notes after them.", "values": {"magnetic_order": "ferromagnetic", "kind_of_order_is_decided_in_this_method": false, "net_moment_μB_per_formula_unit": 5.0, "magnetisation_T": 0.21, "site_moments_μB": {"Ce": 0.99, "Cr": 2.9, "S1": -0.04, "S2": -0.04}, "spin_polarisation_at_fermi_level_percent": 100, "whole_band_gap_of_the_insulating_spin_eV": 2.76, "list_of_orders": [{"order": "parallel spins", "energy_meV_per_magnetic_atom": 0}, {"order": "spins opposed in none of the Cr–Cr pairs at 6.89 Å, all at 7.01 Å, none of the Ce–Ce pairs at 3.98 Å and all at 7.01 Å", "energy_meV_per_magnetic_atom": 0.5}, {"order": "spins opposed in 2/3 of the Cr–Cr pairs at 6.89 Å, none at 7.01 Å, 2/3 of the Ce–Ce pairs at 3.98 Å and 1/4 at 7.01 Å", "energy_meV_per_magnetic_atom": 2.3}, {"order": "Ce opposed to Cr", "energy_meV_per_magnetic_atom": 4.5}]}, "structure": {"cell": {"a": 6.885, "b": 11.936, "c": 7.013, "beta": 109.19}, "sites": [["Na", "2a", 0, 0, 0], ["Na", "4g", 0, 0.3366, 0], ["Ce", "4h", 0, 0.167, 0.5], ["Cr", "2d", 0, 0.5, 0.5], ["S", "4i", 0.2754, 0, 0.7184], ["S", "8j", 0.2245, 0.3505, 0.725]], "relaxed_in": "r²SCAN", "starting_structure": "a calculated one from the Alexandria database"}, "ground_state": {"method": "r²SCAN", "program": "dft", "energy_above_hull_meV_per_atom": 73}, "notes_on_the_results": {"notes": ["By their coarse meshes of k-points, the list's energies can be several meV off.", "The magnetic order is undecided, since the lowest states are too close to rank with confidence. One of them has opposed spins and no net moment, and the values are for another.", "This is the lowest state found from 14 collinear starts. The list's distances and energies, per Ce or Cr atom, are from rougher runs with fewer k-points, on the structure relaxed from parallel spins. With the full k-points, and relaxed only where that promised a gain, the best other state lies 0.4 meV per Ce or Cr atom higher. The list leaves out further states, from +2.3 up.", "It is a half-metal, with its gap in the minority spin."]}}